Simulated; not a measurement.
{"formula": "RuRhSn4", "space_group": "I4/mcm", "property": "relaxed structure and formation energy", "method": {"name": "r²SCAN", "program": "dft", "known_error": "On alloys and other crystals with few anions or none in our tests, it missed measured formation enthalpies by 0.05 eV per atom and volumes by 1.5% on average. Its competing phases and elements may have used any of our builds. Put on one zero, their energies agreed within 0.13 meV per atom in nine of ten, but about one magnetic run in fifty ended in another state."}, "notes": ["A learned potential took the relaxation's first steps, and DFT finished it. No distortion of lower symmetry was looked for, except any that an order of spins or orbitals brings, so the crystal may be unstable against one.", "The values with spin–orbit coupling rest on a further run, with no atom moved. All the others leave it out.", "The hull is built from a list of measured and predicted phases of these elements, in the same method. Most of those were relaxed by a learned potential and then loosely by DFT, which in a few left the potential's cell as it was.", "In our tests the cohesive energies of 22 transition metals missed by 0.4 eV per atom on average, and a compound carries its elements' errors in proportion.", "The states at the Fermi level are averaged over about 0.1 eV.", "The formation energy is relative to hcp Ru, fcc Rh and grey Sn.", "Our list of phases has no other structure of this formula, so none was compared.", "r²SCAN puts grey tin, the reference for Sn, about 0.1 eV per atom too far below white tin, the metal (against the real difference in Mehl et al., arXiv:2010.07168). So a metal's formation energy can be about 0.1 eV too high for each Sn atom, as our fit to measured intermetallics also finds, with a wide scatter. That changes its energy above the hull only where elemental Sn is a competing phase."], "structure": {"cell": {"a": 6.396, "c": 11.631}, "sites": [["Ru", "4a", 0, 0, 0.25], ["Rh", "4c", 0, 0, 0], ["Sn", "16l", 0.1624, 0.6624, 0.1301]], "relaxed_in": "r²SCAN", "before_relaxation": {"source": "a calculated one from the Open Quantum Materials Database", "space_group": "I4/mcm", "cell": {"a": 6.448, "c": 11.714}, "sites": [["Ru", "4a", 0, 0, 0.25], ["Rh", "4c", 0, 0, 0], ["Sn", "16l", 0.1622, 0.6622, 0.1305]]}}, "values": {"formation_energy_eV_per_atom": -0.204, "energy_above_hull_meV_per_atom": 80, "cohesive_energy_eV_per_atom": 4.33, "band_gap_eV": 0.0, "states_at_fermi_level_per_eV_per_atom": 0.43, "unenhanced_sommerfeld_coefficient_mJ_per_K2_per_mol_of_atoms": 1.02, "density_g_per_cm3": 9.48, "volume_Å3_per_atom": 19.83, "magnetic_order": "none", "formation_energy_with_spin_orbit_eV_per_atom": -0.199, "band_gap_with_spin_orbit_eV": 0.0, "states_at_fermi_level_with_spin_orbit_per_eV_per_atom": 0.44, "dimensions_of_bonding": 3, "is_polar": false, "nearest_neighbours_Å": {"Ru–Sn": 2.77, "Rh–Sn": 2.83}, "neighbours": {"Ru": "8 Sn at 2.77 Å and 2 Rh at 2.91 Å", "Rh": "8 Sn at 2.83 Å and 2 Ru at 2.91 Å", "Sn": "2 Ru at 2.77 Å, 2 Rh at 2.83 Å and 9 Sn at 2.94 to 3.48 Å"}, "lowest_mixture_of_other_formulas": [{"formula": "RhSn2", "space_group": "Fm-3m", "share_of_atoms": 0.5, "formation_energy_eV_per_atom": -0.407, "structure_is_by_analogy": true}, {"formula": "Ru3Sn7", "space_group": "Im-3m", "share_of_atoms": 0.333, "formation_energy_eV_per_atom": -0.166, "structure_is_from": "the Materials Project"}, {"formula": "Ru2Sn3", "space_group": "Pcca", "share_of_atoms": 0.167, "formation_energy_eV_per_atom": -0.151, "structure_is_by_analogy": true}], "energy_above_that_mixture_meV_per_atom": 80}, "notes_on_the_results": {"notes": ["No lower state came from starting with parallel or opposed spins."]}, "run_times": {"relaxation_and_ground_state": ["The learned potential PET-MAD, first guess at the structure, which DFT may not use (12 atoms): 10 s on 4 vCPUs (AMD EPYC).", "r²SCAN single point, 8 runs (12 atoms): from 18 s (147 k-points, light settings) to 46 s (147 k-points, spin-polarised, light settings) on 4 vCPUs (Intel Xeon), summing to 4.0 min.", "r²SCAN single point, 4 runs (24 atoms, 64 k-points, spin-polarised, light settings): 18 to 30 s each on 16 vCPUs (Intel Xeon), summing to 92 s.", "r²SCAN relaxation, 2 runs (12 atoms): 15 s (432 k-points, 4 steps) and 16 s (200 k-points, 5 steps) on 16 vCPUs (Intel Xeon).", "r²SCAN single point with band energies (12 atoms, 200 k-points, bands at 100 k-points): 27 s on 16 vCPUs (Intel Xeon).", "r²SCAN single point with density of states (12 atoms, 75 k-points, 600-point k-mesh for the density of states): 33 s on 4 vCPUs (Intel Xeon).", "r²SCAN+SOC single point with density of states (12 atoms, 75 k-points, 600-point k-mesh for the density of states): 18 s on 16 vCPUs (Intel Xeon).", "Together these used 63 vCPU-minutes."]}}